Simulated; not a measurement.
{"formula": "K2Sb4O7", "space_group": "C2/c", "property": "Mössbauer parameters", "of": {"nucleus": "121Sb"}, "method": {"name": "r²SCAN", "program": "dft", "known_error": "In our tests its isomer shifts missed 16 measured ones by 0.5 mm/s on average, and its quadrupole couplings missed 83 measured ones of various elements, three of them Sb's, by 10% in the median."}, "notes": ["The parameters are for atoms at rest. Velocities are for the γ ray of 37.13 keV. The coupling is eQVzz, for the ground level's tabulated quadrupole moment Q of −543 mb (Stone, IAEA, INDC(NDS)-0833, 2021). A site's number counts its element's sites in the structure's order.", "The isomer shift is against InSb, from the density at the nucleus by a straight line that is fitted to the measured shifts of 16 sites. In our tests that line put InSb itself at +0.47 mm/s, and not at zero. How well it ranks similar crystals hasn't been tested.", "Spin–orbit coupling is left out, which can move the gradients at and beside Sb. In our tests it moved some heavy elements' by next to nothing, and Bi's in Bi₂Se₃ by over half.", "The remaining notes are on the crystal's structure and ground state.", "The gap in r²SCAN is typically 20 to 30% too narrow, by our tests."], "structure": {"cell": {"a": 11.424, "b": 17.874, "c": 5.901, "beta": 118.09}, "sites": [["K", "8f", 0.1149, 0.0926, 0.1072], ["Sb", "8f", 0.1506, 0.2313, 0.6992], ["Sb", "8f", 0.1741, 0.4303, 0.2059], ["O", "4e", 0, 0.803, 0.25], ["O", "8f", 0.1534, 0.117, 0.5818], ["O", "8f", 0.2024, 0.315, -0.0097], ["O", "8f", 0.2665, 0.0058, 0.9918]], "relaxed_in": "r²SCAN", "starting_structure": "a guess, made by putting other elements into another crystal's structure, and relaxing or resizing it with learned potentials"}, "values": {"sites": {"Sb1": {"isomer_shift_mm_per_s": -1.87, "quadrupole_coupling_mm_per_s": 15.83, "Vzz_1e21_V_per_m2": -36.1, "asymmetry": 0.07, "Vzz_axis": "at 61° to its shortest bond (to O)"}, "Sb2": {"isomer_shift_mm_per_s": -2.58, "quadrupole_coupling_mm_per_s": 16.48, "Vzz_1e21_V_per_m2": -37.6, "asymmetry": 0.52, "Vzz_axis": "at 40° to its shortest bond (to O)"}}, "mean_isomer_shift_mm_per_s": -2.22}, "ground_state": {"method": "r²SCAN", "program": "dft", "energy_above_hull_meV_per_atom": 19, "magnetic_order": "none"}, "notes_on_the_results": {"notes": ["By Löwdin's projections, Sb1's valence shell holds 1.61 s and 2.02 p electrons, of which the p orbital along the axis of Vzz holds 0.93 electrons, and the two across it 0.54 each on average; Sb2's valence shell holds 1.65 s and 1.98 p electrons, of which the p orbital along the axis of Vzz holds 0.89 electrons, and the two across it 0.54 each on average. These counts move charge from anions to cations, so they compare only between sites with like neighbours, and to about 0.03 electron. In our tests such counts followed large changes of a gradient, but not always those of about 10%. In a few test crystals an s electron was worth about −19 mm/s of shift, and a p electron +1."]}, "run_times": {"this_property": ["r²SCAN single point with electric field gradients (26 atoms, 96 k-points): 15 s on 16 vCPUs (Intel Xeon).", "r²SCAN single point (26 atoms, 96 k-points): 29 s on 16 vCPUs (Intel Xeon).", "Together these used 12 vCPU-minutes."]}}